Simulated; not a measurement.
{"formula": "CaNi5Ge3", "space_group": "P4/mbm", "property": "relaxed structure and formation energy", "method": {"name": "r²SCAN", "program": "dft", "known_error": "On alloys and other crystals with few anions or none in our tests, it missed measured formation enthalpies by 0.05 eV per atom and volumes by 1.5% on average. Its competing phases and elements may have used any of our builds. Put on one zero, their energies agreed within 0.13 meV per atom in nine of ten, but about one magnetic run in fifty ended in another state."}, "notes": ["A learned potential took the relaxation's first steps, and DFT finished it. No distortion of lower symmetry was looked for, except any that an order of spins or orbitals brings, so the crystal may be unstable against one.", "The hull is built from a list of measured and predicted phases of these elements, in the same method. Most of those were relaxed by a learned potential and then loosely by DFT, which in a few left the potential's cell as it was.", "In our tests the cohesive energies of 22 transition metals missed by 0.4 eV per atom on average, and a compound carries its elements' errors in proportion.", "The states at the Fermi level are averaged over about 0.1 eV.", "A label such as Ni1 counts that element's sites, in the structure's order.", "The formation energy is relative to fcc Ca, ferromagnetic fcc Ni and diamond Ge."], "values": {"formation_energy_eV_per_atom": -0.421, "energy_above_hull_meV_per_atom": 0, "cohesive_energy_eV_per_atom": 4.53, "band_gap_eV": 0.0, "states_at_fermi_level_per_eV_per_atom": 0.41, "unenhanced_sommerfeld_coefficient_mJ_per_K2_per_mol_of_atoms": 0.97, "density_g_per_cm3": 7.28, "volume_Å3_per_atom": 13.97, "magnetic_order": "none", "dimensions_of_bonding": 3, "is_polar": false, "nearest_neighbours_Å": {"Ni–Ge": 2.34, "Ni–Ni": 2.42, "Ca–Ni": 3.1}, "neighbours": {"Ca": "8 Ni (4 at 3.10 and 4 at 3.34 Å) and 8 Ge (6 at 3.12 and 2 at 3.16 Å)", "Ni1": "8 Ni at 2.42 Å and 6 Ge (2 at 2.60 and 4 at 2.86 Å)", "Ni2": "8 Ni at 2.47 Å and 4 Ge (2 at 2.56 and 2 at 2.57 Å) [cuboctahedron]", "Ni3": "4 Ge at 2.34 to 2.45 Å, 6 Ni at 2.42 to 2.82 Å and 2 Ca at 3.10 and 3.34 Å [1 more Ni at 3.18 Å]", "Ge1 and Ge2": "5 Ni at 2.34 to 2.60 Å, 1 Ge at 2.57 to 2.66 Å and 4 Ca at 3.12 to 3.16 Å", "Ge3": "11 Ni at 2.43 to 2.86 Å"}, "lowest_mixture_of_other_formulas": [{"formula": "CaNi2Ge2", "space_group": "I4/mmm", "share_of_atoms": 0.556, "formation_energy_eV_per_atom": -0.557, "structure_is_from": "the Materials Project"}, {"formula": "Ni3Ge", "space_group": "Pm-3m", "share_of_atoms": 0.444, "formation_energy_eV_per_atom": -0.244, "structure_is_from": "the Materials Project"}], "energy_above_that_mixture_meV_per_atom": -3}, "structure": {"cell": {"a": 8.046, "c": 7.77}, "sites": [["Ca", "4g", 0.2485, 0.7485, 0], ["Ni", "2b", 0, 0, 0.5], ["Ni", "2c", 0, 0.5, 0.5], ["Ni", "16l", 0.0253, 0.2462, 0.3234], ["Ge", "4e", 0, 0, 0.1651], ["Ge", "4f", 0, 0.5, 0.1712], ["Ge", "4h", 0.2261, 0.7261, 0.5]], "relaxed_in": "r²SCAN", "before_relaxation": {"source": "a calculated one from the Materials Cloud three-dimensional crystals database, as copied in the data set Massive Atomic Diversity", "space_group": "P4/mbm", "cell": {"a": 8.017, "c": 7.723}, "sites": [["Ca", "4g", 0.2483, 0.7483, 0], ["Ni", "2b", 0, 0, 0.5], ["Ni", "2c", 0, 0.5, 0.5], ["Ni", "16l", 0.0268, 0.2459, 0.3225], ["Ge", "4e", 0, 0, 0.1639], ["Ge", "4f", 0, 0.5, 0.1702], ["Ge", "4h", 0.2244, 0.7244, 0.5]]}}, "notes_on_the_results": {"notes": ["Another structure of this formula, one from Alexandria in space group Cmcm, lies 4 meV per atom below the crystal, which counts as a tie, and its volume is about 4% larger.", "No lower state came from starting with parallel spins."]}, "run_times": {"relaxation_and_ground_state": ["The learned potential PET-OMat, first guess at the structure, which DFT may not use (36 atoms): 10 s on 4 vCPUs (Intel Xeon).", "r²SCAN single point, 2 runs (36 atoms): 35 s (72 k-points, light settings) and 45 s (3×3×3 k-mesh, spin-polarised) on 4 vCPUs (AMD EPYC).", "r²SCAN single point, 3 runs (36 atoms): from 23 s (72 k-points, spin-polarised, light settings) to 40 s (180 k-points) on 16 vCPUs (AMD EPYC), summing to 88 s.", "r²SCAN relaxation (36 atoms, 5×5×5 k-mesh, 6 steps): 35 s on 16 vCPUs (AMD EPYC).", "r²SCAN single point with band energies (36 atoms, 5×5×5 k-mesh, bands at 54 k-points): 60 s on 16 vCPUs (AMD EPYC).", "Together these used 55 vCPU-minutes."]}}